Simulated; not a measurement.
{"formula": "CaV0.75Rh0.25O3", "space_group": "Pnma", "property": "random alloy", "of": {"alloy": "CaV1-xRhxO3", "x": 0.25}, "method": {"name": "r²SCAN+U (U = 1 eV on V) on a special quasirandom cell of 80 atoms, at 0 K and without the entropy of mixing; the gap is HSE06's without spin–orbit coupling, from that cell's highest filled level to its lowest empty one", "program": "The DFT code, and icet 4.0 for the arrangement", "known_error": "In our tests on seven magnetic oxides of Ti or V, HSE06's gap was 0.9 to 2.2 eV wider than the measured one."}, "notes": ["The gap is that of one small arrangement, whose outermost levels may lie on a few atoms, so it can differ in a larger cell.", "In our tests two codes' mixing energies differed by up to 1.3 meV per atom, which here would be 0.03 eV in the interaction parameter.", "HSE06 can hold up the moments of an open d shell, and open a false gap in a compound that is really a metal, or make a real gap far too wide.", "r²SCAN+U can choose the wrong magnetic order for an end member, or give one to a crystal that really has none.", "The cell holds only 4 Rh atoms, so it is a rough stand-in for a random alloy.", "The distances are means over each shared site's 6 nearest atoms.", "The formation energy is relative to fcc Ca, fcc Rh, V's fitted energy and O₂'s fitted energy."], "caution": "Some of these results are doubtful; see the notes after them.", "structure": {"cell": {"a": 5.407, "b": 7.559, "c": 5.317}, "sites": [["Ca", "4c", 0.0451, 0.25, 0.4904], [{"V": 0.75, "Rh": 0.25}, "4a", 0, 0, 0], ["O", "4c", 0.482, 0.25, 0.576], ["O", "8d", 0.2112, 0.5398, 0.7042]], "relaxed_in": "r²SCAN+U", "starting_structure": "one between the relaxed CaVO3 and CaRhO3, both begun in the structure of CaVO3, which is a calculated one from the Materials Project"}, "values": {"band_gap_eV": 1.47, "mixing_energy_meV_per_atom": -18.8, "interaction_parameter_eV_per_shared_site": -0.502, "formation_energy_eV_per_atom": -2.722, "net_spin_moment_μB_per_atom": 0.1, "mean_sizes_of_spin_moments_in_atomic_spheres_μB": {"V": 0.54}, "density_g_per_cm3": 4.65, "volume_Å3_per_atom": 10.86, "volume_above_vegards_law_percent": -0.2, "mean_nearest_neighbour_distances_Å": {"V–O": 1.92, "Rh–O": 2.02}}, "ground_state": {"method": "r²SCAN+U", "program": "dft", "energy_above_hull_meV_per_atom": 83}, "notes_on_the_results": {"notes": ["Among measured and predicted phases the hull is of Ca2V2O7 (P-1), Ca10V6O25 (P-6), CaRh2O4 (Pnma) and Rh, and lies 102 meV per atom below the end members in this structure, from which the mixing energy is taken.", "The cell's spins were started in the ferromagnetic order that was found for CaRhO3, with its ions' orbitals filled as in the end members. Another cell, which was started in CaVO3's order, gave a mixing energy of −18.2 meV per atom, at x = 0.25. No other start was tried, so a lower state may exist, and a real alloy's spins may be disordered. The mixing energy is taken from each end member's own lowest state, which for CaVO3 is antiferromagnetic.", "A U can give moments to a compound with one d electron that really has none, as it does the metal SrVO₃, and VO₂, whose ions really pair. An end member here has similarly small moments, so the alloy's values may share that doubt.", "The structure is the supercell's average, in CaVO3's symmetry, and the atoms lie up to 0.19 Å from its sites. A learned potential took the relaxation's first steps, and DFT finished it."]}, "run_times": {"this_property": ["r²SCAN+U single point, 5 runs (20 atoms): from 13 s (150 k-points, light settings) to 21 s (36 k-points, spin-polarised) on 4 vCPUs (AMD EPYC), summing to 77 s.", "r²SCAN+U single point, 22 runs (spin-polarised): from 10 s (20 atoms, 192 k-points, light settings) to 60 s (40 atoms, 96 k-points, light settings) on 16 vCPUs, summing to 9.4 min.", "r²SCAN+U search for the lowest filling of the orbitals, 2 runs (20 atoms, 18 k-points, spin-polarised, light settings): 15 s to 5.1 min each on 4 vCPUs (AMD EPYC).", "r²SCAN+U relaxation, 2 runs (20 atoms, spin-polarised): 18 s (96 k-points, 10 steps) and 42 s (200 k-points, 8 steps) on 16 vCPUs (AMD EPYC).", "r²SCAN+U single point with band energies, 3 runs (20 atoms, 200 k-points, spin-polarised): from 16 s (bands at 10 k-points) to 32 s (bands at 181 k-points) on 16 vCPUs (AMD EPYC), summing to 73 s.", "The learned potential PET-MAD, first guess at the structure, which DFT may not use (20 atoms): 9 s on 4 vCPUs (AMD EPYC).", "r²SCAN single point, 3 runs (20 atoms): from 23 s (144 k-points, light settings) to 41 s (54 k-points, spin-polarised) on 4 vCPUs (Intel Xeon), summing to 1.7 min.", "r²SCAN single point, 33 runs (spin-polarised): from 8 s (20 atoms, 192 k-points, light settings) to 4.5 min (80 atoms, 128 k-points) on 16 vCPUs, summing to 22 min.", "r²SCAN relaxation, 9 runs (spin-polarised): from 7 s (20 atoms, 72 k-points, 2 steps) to 4.8 min (80 atoms, 48 k-points, 5 steps) on 16 vCPUs, summing to 13 min.", "r²SCAN single point with band energies, 2 runs (20 atoms, 512 k-points, spin-polarised): 56 s (bands at 37 k-points) and 77 s (bands at 205 k-points) on 16 vCPUs (Intel Xeon).", "The learned potential PET-OMat, relaxations of the shaken end members, with the choice of their supercell (80 atoms): 28 s on 4 vCPUs (AMD EPYC).", "icet and the learned potential PET-OMat, search for a special quasirandom structure, and its relaxation to start DFT from (80 atoms): 2.2 min on 4 vCPUs (AMD EPYC).", "r²SCAN+U relaxation, unconverged, 2 runs (80 atoms, 60 k-points, spin-polarised, 6 steps): 22 to 42 min each on 16 vCPUs (Intel Xeon).", "r²SCAN+U relaxation, 2 runs (80 atoms, 60 k-points, spin-polarised): 14 min (5 steps) and 24 min (7 steps) on 16 vCPUs (Intel Xeon).", "r²SCAN+U single point, 2 runs (80 atoms, 5×5×5 k-mesh, spin-polarised): 19 to 52 min each on 16 vCPUs (Intel Xeon).", "r²SCAN+U relaxation, unconverged (80 atoms, 60 k-points, spin-polarised, 6 steps): 80 min on 32 vCPUs (Intel Xeon).", "r²SCAN+U single point with band energies, 3 runs (80 atoms, 5×5×5 k-mesh, spin-polarised): from 31 min (bands at 81 k-points) to 55 min (bands at 119 k-points) on 16 vCPUs (Intel Xeon), summing to 2.1 h.", "HSE06 single point with band energies (80 atoms, 8 k-points, bands at 3 k-points, spin-polarised): 6.2 min on 32 vCPUs (Intel Xeon).", "Together these used 139 vCPU-hours.", "Its runs, timed or not, include those on its pure end members."]}}